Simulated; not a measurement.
{"formula": "Mg2SeS", "space_group": "P3m1", "property": "point defect", "of": {"defect": "F on S's site"}, "method": {"name": "HSE06 supercell at one k-point, with the atoms held where r²SCAN left them after a search in PBEsol, and corrected for its size", "program": "VASP 6.6.1, with our DFT code for the band gap and the permittivities, and pydefect 0.10.1 for the correction"}, "notes": ["Charges from +1 to −1 were calculated, in a supercell of 48 atoms whose images lie 10.6 Å apart. There, at one mean-value k-point, away from Γ, VASP relaxed twelve defect structures with PBEsol, and then, with r²SCAN, the best at each charge that the defect held. A relaxation stops, often at its first step in the second functional, once it is predicted to gain under 4 meV more in the first or 8 meV in the second, and that gain is counted. One that runs out of steps may have up to 50 meV left. The size correction (after Kumagai and Oba) uses a static permittivity of 6.4 to 7.0 by axis.", "Only the nearest neighbours are listed, so longer bonds may be left out.", "The remaining notes are on the crystal's structure and ground state.", "The gap in r²SCAN is typically 20 to 30% too narrow, by our tests."], "caution": "Some of these results are doubtful; see the notes after them.", "values": {"host_band_gap_eV": 3.86, "stable_charges": [1, 0, -1], "transition_levels": [{"charges": "+1/0", "above_valence_band_eV": 3.06, "below_conduction_band_eV": 0.79}, {"charges": "0/-1", "above_valence_band_eV": 3.32, "below_conduction_band_eV": 0.54}]}, "structure": {"cell": {"a": 4.123, "c": 6.64}, "sites": [["Mg", "1a", 0, 0, 0], ["Mg", "1b", "1/3", "2/3", 0.4769], ["Se", "1a", 0, 0, 0.6111], ["S", "1b", "1/3", "2/3", 0.1073]], "relaxed_in": "r²SCAN", "starting_structure": "a calculated one from the Open Quantum Materials Database"}, "ground_state": {"method": "r²SCAN", "program": "our DFT code", "energy_above_hull_meV_per_atom": 21, "magnetic_order": "none"}, "notes_on_the_results": {"notes": ["VASP then ran HSE06 on three of the defect's structures and on the perfect cell, with the atoms held. Those are the states that were stable in r²SCAN or might become so, and the hybrid hasn't tested any other charge. The valence-band top is the perfect cell's highest level, moved by r²SCAN's step from its k-point to the true top, and the gap of 3.9 eV is HSE06's by our DFT code.", "As the Fermi level rises through the gap, the defect's charge goes from +1 to 0, then −1. (+1/0) lies 3.06 eV above the valence-band top and 0.79 eV below the conduction-band bottom. (0/−1) lies 3.32 eV above the valence-band top and 0.54 eV below the conduction-band bottom.", "Counting from the valence-band top, the study from r²SCAN's energies, in the same gap, has (+1/0) at 3.02 eV; (0/−1) at 3.39 eV.", "At a charge of +1, it has 3 Mg at 2.15 to 2.21 Å, where S had 4 Mg at 2.45 to 2.48 Å (of which 1 Mg is now 4.32 Å away), and lies 0.5 Å off the site, and one Mg atom has moved 1.4 Å away from the defect's site. At a charge of 0, with one unpaired electron and 44% of the atoms' spin on two Mg and one F, it has 3 Mg at 2.08 to 2.10 Å, where S had 4 Mg at 2.45 to 2.48 Å (of which 1 Mg is now 3.58 Å away), and lies 1.0 Å off the site. At a charge of −1, it has 3 Mg at 2.02 to 2.14 Å, where S had 4 Mg at 2.45 to 2.48 Å (of which 1 Mg is now 3.59 Å away), and lies 1.3 Å off the site.", "HSE06 often makes so wide a gap too narrow, by a few tenths of an eV or, in the widest, by over 2 eV, so levels may lie further from one edge or both than is given, and one just inside the true gap may be missed."], "on_the_method": {"known_error": "Twenty donors' levels were 0.13 eV from measured ones on average, but the eight deeper than 0.1 eV were 0.3 off and the worst 1.2."}}, "run_times": {"this_property": ["Our DFT code, r²SCAN single point (4 atoms, 144 k-points): 3 s on 4 vCPUs (AMD EPYC).", "Our DFT code, HSE06 single point with band energies (4 atoms, 75 k-points, bands at 1 k-point): 10 s on 16 vCPUs (AMD EPYC).", "Our DFT code, r²SCAN single point with band energies (4 atoms, 240 k-points, bands at 4 k-points): 6 s on 4 vCPUs (AMD EPYC).", "Our DFT code, r²SCAN DFPT Γ-point phonons, permittivity and Born charges with their ground state (4 atoms, 144 k-points, further k-points of its own for the field's response): 18 s on 4 vCPUs (AMD EPYC).", "pydefect, finite-size charge corrections, 12 runs: 2 to 3 s each on 4 vCPUs (AMD EPYC), summing to 31 s.", "Its runs, timed or not, include those on the perfect crystal, and the semilocal search for the defect's structures."]}}